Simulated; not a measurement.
{"film": "amorphous TiSi₂O₆", "guest": "Ir", "charge": "0", "method": "Plane-wave PAW DFT in our DFT code, at Γ, in fixed periodic cells with one added atom of the guest. Many starts were proposed by a learned potential, and r²SCAN found every structure here, with a cutoff of 330 eV, coarse grids and a held total spin. Energies are single points at those structures, with a free spin and the program's search for lower electronic states, in r²SCAN, r²SCAN+rVV10 and PBEsol at 570 eV, and in HSE06 and DD-PBE0 at 510 eV. (The cutoffs are smooth, and the program's warnings quote their upper ends, 10% higher.) Another method may prefer another site, spin or path than r²SCAN's. DD-PBE0 is PBE0 with 1/ε∞ of exact exchange, here 0.37. A full shell with a wide gap was tested for a magnetic state only in r²SCAN. There is no spin–orbit coupling, and no thermal or zero-point term. A cell's highest filled and lowest empty Kohn–Sham levels are given where they lie at the guest, shifted for its images, which can put them outside the gap.", "cells": "The film is modelled by 5 periodic cells, with no surface, which were chosen from 8 for a low energy and a wide gap. They were quenched from the melt, with springs to keep hot anions from pairing: 3 by the learned potential NEP89, under 1 GPa, at a median of about 10 K/ps and 2 by the learned potential PET-MAD-S 1.6 at a median of about 300 K/ps. The learned potential PET-MAD-S 1.6 then annealed each briefly and kept whichever of 210 or more local disturbances lowered it, and r²SCAN+rVV10 relaxed it to zero stress. This record uses 2 of them.", "check_against_measurements": "This film and charge haven't been checked. In the method's main check, which it missed, singly charged ions' barriers in SiO₂ and As₂Se₃ were about a quarter too low. Six looser comparisons were from 56% too low to 31% too high, and four disputed or doubtful measurements were missed by factors of 2 to 9.", "known_errors": "Cells' barriers scatter by a median 21% of their mean. A missed chain leaves a barrier too high, and a missed site too low. Searched twice as hard from another seed, 11 barriers under 2.8 eV moved by a mean of 7% (37% at worst). Higher ones are usually too high: 11 moved by a mean of 12% (39% at worst), mostly downwards. The RPA, at r²SCAN's structures, differed from 113 full shells' barriers by a mean of 4%, and VASP's r²SCAN from 14 barriers by 1%. In cells four times as large, 9 barriers at charge +1 moved by a mean of 1.4%, and 3 other saddles weren't found again. Real films have rarer and deeper traps, and other defects, than a few small cells do.", "film_alone": {"atoms_in_a_cell": {"O": 72, "Si": 24, "Ti": 12}, "density_g_per_cm3": 2.47, "r²SCAN_permittivity_at_Γ_as_a_median_of_three_cells": {"static": 5.7, "optical": 2.7}, "gap_at_Γ_eV": {"r²SCAN": 3.78, "r²SCAN+rVV10": 3.78, "PBEsol": 3.38, "HSE06": 5.08, "DD-PBE0": 7.1}}, "definitions": "A cell's barrier is the highest top on the lowest chain of hops found that takes the guest from its lowest site to a site at least 10 Å away, and counts from the lowest site. The search, in r²SCAN, pulled the guest from the low sites in many directions, ran elastic bands between some of them, converged the saddles that mattered, and relaxed to both sides of each. The other methods were run only at the first site and r²SCAN's one or two highest tops, so they can miss their own highest. It's that atom's own barrier, with no field and no other defect. The charge is the whole cell's, and the barrier has no correction for its images. The film's strain energy is that of its atoms as they stand, with the guest taken away, over the untouched film. Its lasting change compares the last site with the first, each emptied and relaxed. Two of the film's atoms count as bonded up to 0.33 Å over their covalent radii's sum, unless both are Si, Ge, B or P and they share two or more N, O or C neighbours. A bond is listed as broken or made only if their distance also changes by over 0.5 Å, and a metal's contacts with metals, Si or Ge aren't listed.", "this_charge's_mean_energy_over_the_stablest_at_mid-gap_eV": {"HSE06": 0.64}, "mean_barrier_eV": {"r²SCAN": 1.86, "r²SCAN+rVV10": 1.84, "PBEsol": 2.02, "HSE06": 1.98, "DD-PBE0": 2.02}, "methods_spread_percent_of_r²SCAN's": 10, "methods_agree_on_the_cells'_order": true, "rates": {"about": "log₁₀ of the rate a second of such a move, from each method's mean barrier, with an assumed prefactor of 10¹³ a second, no field, and the film and the charge unchanged. An error of 0.2 eV is 1.5 powers of ten at 400 °C.", "100 °C": {"r²SCAN": -12.1, "r²SCAN+rVV10": -11.9, "PBEsol": -14.3, "HSE06": -13.7, "DD-PBE0": -14.3, "r²SCAN's_slowest_and_fastest_cells": [-12.2, -12.0]}, "400 °C": {"r²SCAN": -0.9, "r²SCAN+rVV10": -0.8, "PBEsol": -2.1, "HSE06": -1.8, "DD-PBE0": -2.1, "r²SCAN's_slowest_and_fastest_cells": [-1.0, -0.9]}}, "by_cell": {"cell 1": {"search": "523 pulls and 9 bands met 246 sites and 51 converged saddles, in 16,680 force calls, of which the last 3,832 gained little or nothing.", "barrier_eV": {"r²SCAN": 1.85, "r²SCAN+rVV10": 1.83, "PBEsol": 2.05, "HSE06": 1.99, "DD-PBE0": 2.02}, "r²SCAN": {"lowest_site": {"film's_bonds_changed": {"broken": {"Si–O": 1, "Ti–O": 1}, "made": {"Ti–O": 1}}, "neighbours_Å": "O 1.90, O 1.97, O 2.29, Ti 2.50, Ti 2.54", "guest's_Bader_charge_e": 0.23, "cell's_moment_μB": 1.0, "guest's_Hirshfeld_moment_μB": 0.72, "highest_filled_level": {"over_the_film's_valence_edge_eV": 1.32, "share_on_the_guest": 0.49}, "lowest_empty_level": {"over_the_film's_valence_edge_eV": 2.81, "share_on_the_guest": 0.55}, "film's_strain_energy_eV": 2.68, "atoms_within_3.6_Å_of_the_guest_xyz": "O 1.60 0.02 1.01; O -1.44 0.65 -1.18; O 1.29 -1.31 -1.37; Ti -2.18 1.11 0.53; Ti -0.03 1.99 -1.57; Ti 0.78 1.22 2.22; Ti 2.88 -0.70 -0.56; O -1.24 1.70 2.16; O -1.32 -2.42 -1.37; Ti 0.08 -2.08 -2.47; O 0.76 3.14 -0.36; O -3.26 -0.30 0.80; O 1.05 1.43 -2.90"}, "highest_top": {"distance_from_the_lowest_site_Å": 2.9, "film's_bonds_changed_since_then": {"made": {"Ti–O": 2}}, "neighbours_Å": "O 2.09, O 2.09, O 2.19, Ti 2.52, Ti 2.58, O 2.63", "guest's_Bader_charge_e": 0.34, "cell's_moment_μB": 1.0, "guest's_Hirshfeld_moment_μB": 0.74, "highest_filled_level": {"over_the_film's_valence_edge_eV": 2.5, "share_on_the_guest": 0.66}, "film's_strain_energy_eV": 1.34, "atoms_within_3.6_Å_of_the_guest_xyz": "O 0.32 0.36 2.03; O 0.72 -1.20 -1.55; O 0.28 2.16 0.24; Ti 1.52 -2.00 0.03; Ti 1.93 1.16 1.25; O -2.21 -0.22 -1.41; Ti -1.00 -1.37 -2.19; O 0.20 -2.66 1.06; O 2.69 -1.02 1.02; O 2.80 1.29 -0.38; Si -1.16 2.81 0.63; Si -2.42 1.37 -1.72; O -2.31 2.32 -0.42; Ti -0.95 0.94 3.09; O 1.38 1.64 -2.68; O -1.25 1.77 -2.74; O -1.62 2.30 2.11"}, "hops": [{"top_eV": 1.83, "neighbours_at_the_top_Å": "O 1.96, O 2.05, O 2.33, O 2.40, Ti 2.47", "next_site_eV": 1.5, "neighbours_there_Å": "O 1.92, O 1.95, Ti 2.51, O 2.58", "guest_moves_Å": 2.1, "film's_largest_move_Å": 0.8, "lesser_sites_passed": 1}, {"top_eV": 1.84, "neighbours_at_the_top_Å": "O 1.97, O 2.05, Ti 2.45, O 2.63, Ti 2.83", "next_site_eV": 0.99, "neighbours_there_Å": "O 1.99, O 2.06, O 2.30, Ti 2.83", "guest_moves_Å": 1.5, "film's_largest_move_Å": 0.8, "lesser_sites_passed": 2}, {"top_eV": 1.85, "neighbours_at_the_top_Å": "O 2.09, O 2.09, O 2.19, Ti 2.52, Ti 2.58, O 2.63", "next_site_eV": 1.27, "neighbours_there_Å": "O 2.03, O 2.03, O 2.54, Ti 2.54, Ti 2.71", "guest_moves_Å": 1.4, "film's_largest_move_Å": 0.8, "lesser_sites_passed": 1}, {"top_eV": 1.77, "neighbours_at_the_top_Å": "O 1.92, O 2.24, O 2.49, O 2.57", "next_site_eV": 0.86, "neighbours_there_Å": "O 2.02, O 2.12, Ti 2.49, O 2.57, O 2.65", "guest_moves_Å": 3.3, "film's_largest_move_Å": 0.8, "lesser_sites_passed": 1}, {"top_eV": 1.85, "neighbours_at_the_top_Å": "O 1.94, O 2.27, Ti 2.40, O 2.47", "next_site_eV": 1.09, "neighbours_there_Å": "O 1.98, O 2.04, Ti 2.42", "guest_moves_Å": 3.1, "film's_largest_move_Å": 1.3, "lesser_sites_passed": 1}, {"top_eV": 1.51, "neighbours_at_the_top_Å": "O 2.02, O 2.05, O 2.42, Ti 2.44", "next_site_eV": 0.75, "neighbours_there_Å": "O 2.01, O 2.04, O 2.22, Ti 2.64", "guest_moves_Å": 1.4, "film's_largest_move_Å": 0.9, "lesser_sites_passed": 1}], "film's_bonds_changed_at_the_end": "none", "lasting_change_in_the_film_eV": 0.0}}, "cell 2": {"search": "4 paths that a learned potential proposed, 246 pulls (4 of them drawing together atoms of the film that had lost a bond) and 10 bands met 131 sites and 23 converged saddles, in 7,231 force calls, of which the last 3,603 gained little or nothing.", "barrier_eV": {"r²SCAN": 1.87, "r²SCAN+rVV10": 1.85, "PBEsol": 1.98, "HSE06": 1.96, "DD-PBE0": 2.02}, "r²SCAN": {"lowest_site": {"film's_bonds_changed": {"broken": {"Si–O": 1}, "made": {"Ti–O": 2}}, "neighbours_Å": "O 1.87, O 1.98, Si 2.26", "guest's_Bader_charge_e": -0.03, "cell's_moment_μB": 1.0, "guest's_Hirshfeld_moment_μB": 0.8, "highest_filled_level": {"over_the_film's_valence_edge_eV": 1.73, "share_on_the_guest": 0.87}, "lowest_empty_level": {"over_the_film's_valence_edge_eV": 3.37, "share_on_the_guest": 0.67}, "film's_strain_energy_eV": 5.55, "atoms_within_3.6_Å_of_the_guest_xyz": "O 0.35 0.20 -1.83; O -0.60 0.32 1.86; Si 0.89 -2.07 -0.20; Ti 0.43 -1.30 2.39; O 0.65 -2.81 1.23; O 0.25 -2.88 -1.43; Si -2.14 0.83 2.28; O -3.06 0.30 1.08; O 2.49 -2.10 -0.42; O 2.06 -0.45 2.62; Si 1.29 -0.03 -3.12"}, "highest_top": {"distance_from_the_lowest_site_Å": 6.3, "film's_bonds_changed_since_then": {"broken": {"Ti–O": 2}, "made": {"Si–O": 1}}, "neighbours_Å": "O 2.19, O 2.28, O 2.30, O 2.30, Ti 2.64", "guest's_Bader_charge_e": 0.37, "cell's_moment_μB": 1.0, "guest's_Hirshfeld_moment_μB": 0.74, "highest_filled_level": {"over_the_film's_valence_edge_eV": 3.31, "share_on_the_guest": 0.54}, "film's_strain_energy_eV": 1.24, "atoms_within_3.6_Å_of_the_guest_xyz": "O 0.46 0.72 -2.02; O -0.85 -1.45 1.54; O -1.49 -1.40 -1.05; O 1.24 1.74 0.86; Ti -0.46 -2.60 0.03; Ti 1.48 1.93 -1.02; O -2.96 0.59 -0.18; Si -2.70 -0.40 -1.45; O 1.30 -2.88 0.47; O 3.35 -1.07 -0.19; Si 1.01 2.45 2.34; Si -0.46 -1.73 3.10; O -2.27 0.46 -2.75"}, "hops": [{"top_eV": 1.77, "neighbours_at_the_top_Å": "O 1.97, O 2.05, Si 2.32", "next_site_eV": 1.46, "neighbours_there_Å": "O 1.98, O 2.09, Ti 2.41", "guest_moves_Å": 2.3, "film's_largest_move_Å": 1.2, "lesser_sites_passed": 1}, {"top_eV": 1.82, "neighbours_at_the_top_Å": "O 1.98, Ti 2.39, O 2.42, O 2.43", "next_site_eV": 0.51, "neighbours_there_Å": "O 1.95, O 2.06, Ti 2.35, Ti 3.40", "guest_moves_Å": 2.0, "film's_largest_move_Å": 0.8}, {"top_eV": 1.52, "neighbours_at_the_top_Å": "O 1.99, O 2.29, O 2.58, Ti 2.59", "next_site_eV": 1.23, "neighbours_there_Å": "O 2.08, O 2.19, Ti 2.43, O 2.58", "guest_moves_Å": 2.3, "film's_largest_move_Å": 0.7, "lesser_sites_passed": 3}, {"top_eV": 1.87, "neighbours_at_the_top_Å": "O 2.19, O 2.28, O 2.30, O 2.30, Ti 2.64", "next_site_eV": 0.95, "neighbours_there_Å": "O 1.92, O 2.05, Ti 2.48", "guest_moves_Å": 1.8, "film's_largest_move_Å": 0.4, "lesser_sites_passed": 1}, {"top_eV": 1.65, "neighbours_at_the_top_Å": "O 2.02, O 2.23, O 2.36, Ti 2.39", "next_site_eV": 0.87, "neighbours_there_Å": "O 1.99, O 2.00, Ti 2.42", "guest_moves_Å": 2.8, "film's_largest_move_Å": 0.8, "lesser_sites_passed": 2}, {"top_eV": 1.41, "neighbours_at_the_top_Å": "O 2.05, O 2.07, O 2.37, Ti 2.48", "next_site_eV": 1.27, "neighbours_there_Å": "O 2.06, O 2.11, O 2.45, Ti 2.51", "guest_moves_Å": 0.9, "film's_largest_move_Å": 0.6}], "film's_bonds_changed_at_the_end": {"broken": {"Ti–O": 3}, "made": {"Si–O": 1}}, "lasting_change_in_the_film_eV": 0.0}}}, "run_times": ["further relaxations at one charge, in r²SCAN at the searches' cutoff, in our DFT code, 2 runs (109 atoms): 161 to 165 s each on one H100.", "a stretch of the search for hops, in r²SCAN at the searches' cutoff, in our DFT code, 4 runs (109 atoms): 372 to 4,214 s each on one H100.", "single points in r²SCAN, with the search for lower states, in our DFT code, 7 runs (108 to 109 atoms): 230 to 672 s each on 8 vCPUs (AMD EPYC 9755).", "single points in r²SCAN, then r²SCAN+rVV10, then PBEsol, with the search for lower states, in our DFT code, 6 runs (109 atoms): 193 to 258 s each on 8 vCPUs (AMD EPYC 9755).", "single points in HSE06, then DD-PBE0, with the search for lower states, in our DFT code, 6 runs (109 atoms): 29 to 65 s each on one H100.", "relaxations of the film with the guest taken out, in r²SCAN at the searches' cutoff, in our DFT code, 2 runs (108 atoms): 239 to 331 s each on 4 vCPUs (AMD EPYC 9755).", "searches for saddles and their ends with a learned potential, and not DFT, 2 runs (109 atoms): 560 to 632 s each on one shared H100.", "saddles from proposed paths, in r²SCAN at the searches' cutoff, in our DFT code (109 atoms): 188 s on one H100."]}